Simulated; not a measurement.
{"subject": "Segregation of Mn in place of Co to the coincidence interface of Si-terminated CoSi2(111) with two sheets of graphene", "series": ["Guests in place of Co at the coincidence interface of Si-terminated CoSi2(111) with two sheets of graphene, in which the guest changes", "Mn in place of Co at the interfaces of CoSi2 (fluorite), in which the other material or the faces that meet changes"], "method": "Plane-wave PAW r²SCAN+rVV10, at a cutoff of 510 eV, with no spin–orbit coupling, zero-point energy or entropy. The periodic cell has 192 sites and one guest for every 1.10 nm² of the interface, 11.3 Å from its images. Its size is fixed, and its second interface, whose atoms are held, is 13.9 Å away across the CoSi2. The learned potential PET-OMAT proposed forms at the interface from 21 starts. r²SCAN+rVV10 relaxed 2 of those forms, mostly the likeliest to be lowest. The perfect crystal, in a cell of 96 sites, was searched likewise. Throughout, the perfect crystal included, the guest replaces one Co atom. It may prefer another sort of site, which isn't compared here. A guest beside a vacancy wasn't tried, and a large one may lie lower there. Nor was it tried on the sites of the C or inside that, where it may lie lower. Relaxations ran to 0.015 eV/Å, looser than the program's default, on 4 k-points with a Gaussian smearing of 0.25 eV. Each energy is a single point on 27 k-points, at a smearing of 0.15 eV, with a search for lower electronic states, extrapolated to no smearing. In those the program solves a few k-points and interpolates to the rest, which isn't its default, and the search's trials take a coarser mesh. The other cells' meshes are about as dense. The other methods are such single points on r²SCAN+rVV10's lowest structures, scaled to their own volume of CoSi2: rev-vdW-DF2 (390 eV, lengths × 1.0081) and RPBE+D4 (390 eV, lengths × 0.994). Neighbours are an element's atoms up to 1.25 times as far as its nearest. A segregation energy is a form's energy less that of the guest's lowest form in the perfect crystal, so a negative one means that the interface binds it. Whether the guest would dissolve or precipitate isn't tested.", "known_errors": "In our tests on 6 cases at interfaces, twice the area moved the lowest segregation energy by 0.04 eV on average (8% of the mean size, and at most 0.11 eV), and the change in the work of separation by 0.07 eV on average (8% of the mean size, and at most 0.18 eV). Harder searches on other potentials found a form over 0.05 eV lower, in the bulk or at the interface, in none of 20 random cases, and on the faces in 4 of 20. None of those tests had a compound wire or SiO2. ", "lab_check": "Too few measurements could be compared to pass or fail our segregation energies at interfaces. Against the only one, a loosely measured enthalpy at Al's interface with Al₂O₃, r²SCAN bound the guest too weakly, by 57% of the measured size.", "clean_interface": {"method": "r²SCAN+rVV10", "surface_cells_of_wire_and_partner": [3, 7], "angle_between_their_shortest_lattice_vectors_deg": 10.9, "wire_strain_percent": 0, "partner_principal_strains_percent": [0.1, 0.1], "wire_thickness_A": 13.9, "partner_thickness_A": 6.7, "wire_atoms_in_a_full_layer": 27, "wire_atoms_added_at_the_interface": 0, "wires_outer_layers": [{"atoms": 27, "spacing_from_the_partners_first_layer_A": 4.1}], "pairs_across_the_interface": {"Co-C": {"shortest_A": 4.15}, "Si-C": {"shortest_A": 3.4}}, "a_layer_of_the_wire": "It has 3 planes, over which its values are means. The outermost plane is 3.41 Å from the partner's first layer.", "work_of_separation_J_m2": 0.4, "work_of_parting_one_layer_within_the_wire_J_m2": 3.67, "found_by": "learned potentials' searches over translations and the number of the wire's formula units, with the lowest forms relaxed in r²SCAN+rVV10. The orientation and termination were chosen, and the interface was kept sharp."}, "in_the_perfect_crystal": [{"form": "in place of Co", "r²SCAN+rVV10": {"site_without_the_guest": {"neighbours": "8 Si at a mean 2.30 Å", "Voronoi_volume_A3": 10.5}, "guest_to_neighbours_A": {"Si": [2.36, 2.36, 2.36, 2.36, 2.36, 2.36, 2.36, 2.36]}, "guest_Voronoi_volume_A3": 11.4, "largest_move_of_the_host_A": 0.06, "guest_Bader_charge_e": -0.3, "guest_Hirshfeld_moment_muB": 1.79}, "rev-vdW-DF2": {"guest_Hirshfeld_moment_muB": 1.39}, "RPBE+D4": {"guest_Hirshfeld_moment_muB": 1.34}}], "at_the_interface": [{"form": "in place of Co, 2.4 Å from the plane", "such_places_per_nm2": 8.2, "r²SCAN+rVV10": {"site_without_the_guest": {"neighbours": "7 Si at a mean 2.28 Å", "Voronoi_volume_A3": 12.6}, "guest_off_that_site_A": 0.39, "guest_to_neighbours_A": {"Si": [2.39, 2.39, 2.39, 2.45, 2.45, 2.46, 2.61]}, "guest_Voronoi_volume_A3": 15.8, "largest_move_of_the_host_A": 0.22, "guest_Bader_charge_e": 0.19, "guest_Hirshfeld_moment_muB": 2.94, "segregation_energy_eV": -0.45}, "rev-vdW-DF2": {"guest_Hirshfeld_moment_muB": 2.38}, "RPBE+D4": {"guest_Hirshfeld_moment_muB": 2.3}}], "lowest_form": {"segregation_energy_eV": {"r²SCAN+rVV10": -0.45, "rev-vdW-DF2": -0.12, "RPBE+D4": -0.34}, "agreement": "The methods agree on the sign. In r²SCAN+rVV10, rev-vdW-DF2 and RPBE+D4 the interface binds the guest. They span 0.33 eV, or 73% of the largest."}, "cohesion": {"method": "The cell is parted between its two materials by 13 Å of vacuum, with a dipole correction, and relaxed. The change in the work of separation is the guest's energy on the faces less that in its lowest form at the interface (Rice and Wang's measure), so a positive one strengthens it and a negative one embrittles it. This is ideal brittle parting, with no plasticity, and it matters only as far as the guest gathers there. r²SCAN+rVV10 relaxed 2 of the potential's forms on the faces. The two materials stay joined at the cell's second interface.", "lab_check": "This sort missed its lab check, of the sign of a guest's effect on adhesion. With the guest in the lowest form that counted on either face, r²SCAN (in some cases r²SCAN+rVV10) had the right sign in 12 of 13 cases where it lowers a measured adhesion, and in 6 of 11 where it raises one (3 of 11 before we found values on oxides' faces unsound, and stopped counting them). With the guest kept on the wire's face those were 9 of 13 and 9 of 11. Most of the measurements are loose, and a bare face can be far more reactive than a real one.", "with_the_guest_on_the_face_of_the_wire": {"form": "in place of Co, 0.3 Å beneath the outermost plane of the face of CoSi2", "r²SCAN+rVV10": {"site_without_the_guest": {"neighbours": "7 Si at a mean 2.28 Å"}, "guest_off_that_site_A": 0.39, "guest_to_neighbours_A": {"Si": [2.39, 2.39, 2.39, 2.45, 2.46, 2.46, 2.61]}, "largest_move_of_the_host_A": 0.23, "guest_Bader_charge_e": 0.2, "guest_Hirshfeld_moment_muB": 2.97, "change_in_work_function_eV": -0.1, "segregation_energy_eV": -0.46}, "rev-vdW-DF2": {"guest_Hirshfeld_moment_muB": 2.41}, "RPBE+D4": {"guest_Hirshfeld_moment_muB": 2.33}, "change_in_work_of_separation_eV_per_guest": {"r²SCAN+rVV10": -0.01, "rev-vdW-DF2": 0.01, "RPBE+D4": 0.05}, "at_this_coverage": {"r²SCAN+rVV10": {"J_m2": 0.0, "percent_of_the_clean_work": -0.4}}, "agreement": "In r²SCAN+rVV10, rev-vdW-DF2 and RPBE+D4 the value is within 0.05 eV of zero."}, "with_the_guest_on_the_face_of_the_other_material": "No form there counted, so there's no value, though that parting may be the easier one."}, "structure": {"about": "The lowest form at the interface, relaxed in r²SCAN+rVV10, in Å, from the guest outwards. The interface is normal to z.", "cell": [[5.63, 9.751, 0.0], [-11.259, 0.0, 0.0], [0.0, 0.0, 20.642]], "atoms": "Mn 0.00 0.00 0.00; Si 2.04 -1.18 0.34; Si 0.00 2.36 0.35; Si -2.05 -1.18 0.35; Si 0.00 -2.16 -1.16; Si 1.87 1.08 -1.16; Si -1.88 1.08 -1.16; Si 0.00 0.00 -2.61; C 0.68 -0.19 3.67; C -0.39 0.73 3.68; Co 3.75 0.01 -0.41; Co 1.89 3.25 -0.41; Co 1.86 -3.26 -0.41; Co -1.89 3.25 -0.41; Co -1.87 -3.26 -0.41; Co -3.76 0.01 -0.41; C 0.42 -1.59 3.67; Co 1.86 1.07 -3.45; Co 0.00 -2.14 -3.45; Co -1.86 1.07 -3.45; C -1.73 0.27 3.67; C 2.03 0.27 3.67; C -0.12 2.13 3.68; C -0.92 -2.05 3.67; C -2.00 -1.12 3.67; Si 3.78 2.18 0.24; Si 0.00 -4.37 0.23; Si -3.78 2.18 0.23; Si 3.76 -2.17 -1.18; Si 0.00 4.34 -1.18; Si -3.76 -2.17 -1.18; Si 1.87 -3.25 -2.70; Si 3.75 0.00 -2.70; Si -1.88 -3.25 -2.70; Si 1.87 3.25 -2.70; Si -1.88 3.25 -2.70; Si -3.76 0.00 -2.70; C 2.29 1.66 3.67; C 1.22 2.59 3.67; C 1.49 -2.52 3.67; Si 1.87 -1.08 -4.21; Si 0.00 2.17 -4.21; Si -1.88 -1.08 -4.21; C -2.80 1.20 3.67; C 3.10 -0.66 3.67; C -1.19 3.06 3.67; C 2.83 -2.05 3.67; C -2.53 2.59 3.67; C -1.19 -3.44 3.67; C -3.34 -1.59 3.67; C 1.22 -3.91 3.67; Co 3.75 -2.16 -3.47; Co 0.00 4.33 -3.47; Co -3.75 -2.16 -3.47; C 3.63 2.13 3.66; C -4.14 0.73 3.66; C 1.49 3.98 3.67; C -0.12 -4.37 3.67; Si -3.76 -4.33 0.23; Si -5.63 -1.09 0.23; C 4.44 -0.19 3.67; C -4.41 -0.66 3.67; C -0.92 4.45 3.66; Si 5.63 1.09 -1.18; Si 3.75 4.33 -1.18; C -2.53 -3.91 3.67; C -3.60 -2.98 3.67; Si 3.74 2.16 -4.20; Si 0.00 -4.32 -4.20; Si -3.74 2.16 -4.20; C 4.71 1.20 3.66; C 3.90 -2.98 3.66; Si 0.01 -2.15 -5.75; Si -1.87 1.09 -5.75; Si 1.88 1.09 -5.75; C 3.90 3.52 3.66; C 2.83 4.45 3.66; C 2.29 -4.84 3.66; Co 5.63 3.25 -0.42; Co -5.63 -3.25 -0.43; Co 5.63 1.08 -3.48; Co 3.75 4.34 -3.48; Co -1.87 -1.07 -6.50; Co 1.88 -1.07 -6.51; Co 0.01 2.18 -6.50; C -5.75 -1.12 3.67; Si 5.63 3.25 -2.71; Si -5.63 -3.25 -2.71; C -4.95 -3.44 3.66; C -0.26 0.79 7.01; C -0.53 -0.60 7.02; Si -3.76 -4.33 -4.21; Si -5.63 -1.08 -4.21; C 0.54 -1.53 7.02; C 1.08 1.25 7.01; Si -3.75 -2.15 -5.77; Si 3.76 -2.15 -5.77; Si 0.01 4.35 -5.77; C 6.05 1.66 3.66; Si 0.00 0.01 -7.28; C -1.87 -1.07 7.02; C -1.34 1.72 7.01; C 1.88 -1.07 7.02; C 2.15 0.32 7.02; C -6.02 -2.52 3.67; C 5.24 3.98 3.66; C 0.27 -2.93 7.01; C -2.94 -0.14 7.02; C 1.35 2.64 7.01; C -2.68 1.25 7.02; C -2.14 -2.46 7.02; C -1.07 3.11 7.01; Co 0.01 -4.32 -6.50; Co -3.74 2.18 -6.50; Co 3.75 2.18 -6.50; C -1.07 -3.39 7.01; C 2.95 -2.00 7.02; C 0.27 3.57 7.01; C 3.49 0.79 7.02; C 6.31 3.06 3.66; C -5.21 -4.84 3.66; C 1.35 -3.86 7.01; C 2.68 3.11 7.02; Si 5.64 1.10 -5.77; Si 3.76 4.35 -5.77; Si -1.87 -3.24 -7.28; Si 1.88 -3.24 -7.28; Si -3.75 0.01 -7.28; Si 3.76 0.01 -7.28; Si -1.87 3.26 -7.28; Si 1.88 3.26 -7.28; C -4.28 -0.61 7.01; C 2.69 -3.39 7.02; C -3.75 2.18 7.02; C 3.76 2.18 7.02; C -3.48 -2.93 7.02; C 4.56 -0.14 7.01; C 4.29 -1.53 7.01; C -2.14 4.04 7.02; C -1.33 -4.78 7.01; C -4.55 -2.00 7.01; C -3.48 3.57 7.02; Co -3.75 -4.32 -6.51; Co -5.62 -1.07 -6.51; Si -7.51 -4.33 0.23; Si 7.50 4.33 -1.18; C -5.36 0.32 7.01; C 2.95 4.50 7.02; C -3.75 -4.32 7.02; Si -1.87 -1.07 -8.80; Si 1.88 -1.07 -8.80; Si 0.00 2.18 -8.80; C 5.10 2.64 7.02; C 7.65 3.52 3.66; Co 7.50 4.34 -3.48; C -5.89 -2.46 7.01; C 6.17 1.72 7.02; C -7.63 -4.37 3.66; Co 0.00 0.01 -9.57; Si -7.51 -4.33 -4.21; C 5.37 4.04 7.01; Si -5.62 -3.24 -7.28; Si 5.63 3.26 -7.28; Si 0.01 -4.32 -8.80; Si -3.75 2.18 -8.80; Si 3.76 2.18 -8.80; C -5.09 -4.78 7.02; C -6.16 -3.85 7.02; Co -1.87 -3.24 -9.57; Co 1.88 -3.24 -9.57; Co -3.75 0.01 -9.57; Co 3.76 0.01 -9.57; Co -1.87 3.26 -9.57; Co 1.88 3.26 -9.57; Si 7.51 4.35 -5.78; Si 0.01 -2.15 -10.22; Si -1.87 1.10 -10.22; Si 1.88 1.09 -10.22; Si -3.75 -4.32 -8.80; Si -5.62 -1.07 -8.80; C 6.71 4.50 7.01; Co -7.50 -4.32 -6.51; Si -3.75 -2.16 -10.22; Si 3.76 -2.15 -10.22; Si 0.01 4.35 -10.22; C -7.50 -4.32 7.02; Co -5.63 -3.24 -9.57; Co 5.63 3.26 -9.57; Si 5.64 1.10 -10.22; Si 3.76 4.35 -10.22; Si -7.50 -4.32 -8.80; Si 7.51 4.34 -10.22"}, "run_times": ["r²SCAN+rVV10 stresses of the perfect crystal, for its lattice, in the DFT code (3 atoms): 8 s on 16 vCPUs (AMD EPYC).", "relaxations with the learned potential PET-OMAT, which propose the guest's sites, 3 runs (96 to 192 atoms): 23 to 94 s each on 16 vCPUs (AMD EPYC, Intel Xeon).", "r²SCAN+rVV10 relaxation, 7 runs (96 to 192 atoms): 94 to 3,690 s each on 8 vCPUs (AMD EPYC, AMD EPYC 9755, Intel Xeon).", "r²SCAN+rVV10 single point, with a search for lower electronic states, in the DFT code (96 atoms): 682 s on 8 vCPUs (Intel Xeon).", "r²SCAN+rVV10 single point, with a search for lower electronic states, in the DFT code, 2 runs (96 to 192 atoms): 365 to 673 s each on 16 vCPUs (AMD EPYC, AMD EPYC 9755).", "rev-vdW-DF2 stresses of the perfect crystal, for its lattice, in the DFT code (3 atoms): 11 s on 16 vCPUs (AMD EPYC).", "rev-vdW-DF2 single point, with a search for lower electronic states, in the DFT code (96 atoms): 324 s on 16 vCPUs (Intel Xeon).", "rev-vdW-DF2 single point, with a search for lower electronic states, in the DFT code (96 atoms): 304 s on 8 vCPUs (AMD EPYC).", "RPBE+D4 stresses of the perfect crystal, for its lattice, in the DFT code (3 atoms): 8 s on 16 vCPUs (AMD EPYC).", "RPBE+D4 single point, with a search for lower electronic states, in the DFT code (96 atoms): 144 s on 16 vCPUs (AMD EPYC 9755).", "RPBE+D4 single point, with a search for lower electronic states, in the DFT code (96 atoms): 206 s on 8 vCPUs (AMD EPYC).", "r²SCAN+rVV10 relaxation, in which at least one calculation stopped for want of memory, 2 runs: 407 to 611 s each on 8 vCPUs (AMD EPYC 9755).", "r²SCAN+rVV10 relaxation, 2 runs (192 atoms): 498 to 1,376 s each on 16 vCPUs (AMD EPYC, Intel Xeon 6975P-C).", "r²SCAN+rVV10 single point, with a search for lower electronic states, in the DFT code, 2 runs (192 atoms): 36 to 44 s each on one H100.", "rev-vdW-DF2 single point, with a search for lower electronic states, in the DFT code, 2 runs (192 atoms): 23 to 27 s each on one H100.", "rev-vdW-DF2 single point, with a search for lower electronic states, in the DFT code, 2 runs (192 atoms): 21 to 27 s each on one H200.", "RPBE+D4 single point, with a search for lower electronic states, in the DFT code, 2 runs (192 atoms): 21 to 27 s each on one H100.", "RPBE+D4 single point, with a search for lower electronic states, in the DFT code, 2 runs (192 atoms): 22 to 26 s each on one H200.", "r²SCAN+rVV10 relaxation, 2 runs (192 atoms): 34 to 58 s each on one H100.", "r²SCAN+rVV10 single point, with a search for lower electronic states, in the DFT code (192 atoms): 79 s on one H200."]}